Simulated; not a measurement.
{"formula": "Sr2Pb2HoCu3O8", "space_group": "P4/mmm", "property": "electronic permittivity and Born charges", "method": {"name": "HSE06 perturbation theory, with the ions held, on the structure from r²SCAN, in its magnetic order", "program": "our DFT code", "known_error": "In our tests of HSE06 on 15 magnetic insulators, beside four in which it gave no value or didn't finish, the electronic permittivity was typically 6% from the measured one, and no crystal's mean error was much over 10%, except in two compounds of Eu, whose values were 20 and 51% too high, but no tested crystal had 4f in the core."}, "notes": ["The values leave out spin–orbit coupling.", "The remaining notes are on the crystal's structure and ground state.", "A real form can lie above another if it is made at high pressure or temperature. DFT can also misrank two forms, as r²SCAN puts rutile above anatase, and hcp Co above bcc.", "Ho is calculated as trivalent, with its 4f electrons held in the core, so their moment and levels are left out. Its PAW file is pslibrary's, regenerated with an added f projector that was set by agreement with VASP.", "r²SCAN binds monovalent Cu in oxides too weakly against divalent Cu and the metal, by about 0.1 eV for each Cu atom in our test against measurement. So it makes Cu₂O unstable against CuO and Cu, though the real one is stable.", "The ground state's values with spin–orbit coupling are our DFT code's without it, plus the changes that VASP finds in r²SCAN, since our DFT code can't add it with our PAW files that hold 4f electrons in the core.", "r²SCAN can choose the wrong magnetic order, or give one to a crystal that really has none."], "caution": "Some of these results are doubtful; see the notes after them.", "structure": {"cell": {"a": 3.797, "c": 15.761}, "sites": [["Sr", "2g", 0, 0, 0.2196], ["Pb", "2h", 0.5, 0.5, 0.3867], ["Ho", "1a", 0, 0, 0], ["Cu", "1b", 0, 0, 0.5], ["Cu", "2h", 0.5, 0.5, 0.102], ["O", "2g", 0, 0, 0.383], ["O", "2h", 0.5, 0.5, 0.2499], ["O", "4i", 0, 0.5, 0.0909]], "relaxed_in": "r²SCAN", "starting_structure": "a calculated one from the Materials Project"}, "values": {"electronic_permittivity": null, "refractive_index": null, "principal_refractive_indices": null, "birefringence": null, "reflectance_below_the_gap": null, "electronic_polarisability_Å3_per_formula_unit": null, "electronic_permittivity_tensor": null, "born_charges_e": null}, "ground_state": {"method": "r²SCAN", "program": "our DFT code", "energy_above_hull_meV_per_atom": 15, "magnetic_order_without_4f_moments": "antiferromagnetic"}, "notes_on_the_results": {"notes": ["The numbers that follow are only as calculated, and are too unsure to count as results. The response to a field didn't converge with the k-points of our usual mesh, and a run on a finer one gave no result.", "Electronic permittivity ε∞, with the ions held: 5.67 in the plane of a and b and 5.10 along c, with a mean of 5.48. Well below the gap and above the vibrations, the mean gives a refractive index of 2.341, and the birefringence is 0.124, with the lower index for a field along c.", "Born charges in e, as means over directions, with their range over an element's sites: Sr +2.61, Pb +3.01, Ho +4.18, Cu +0.15 to +2.05, O −2.63 to −2.40.", "Where the gap without exact exchange is narrow or closed, as it is here, HSE06's electronic permittivity can be far off.", "The structure's stability wasn't tested in HSE06. In r²SCAN a vibration at Γ is imaginary, at 111i cm⁻¹.", "The remaining notes are on the crystal's structure and ground state.", "Another structure of this formula, one from the Materials Project in space group P2_1/c, lies 8 meV per atom below the crystal.", "The ground state's band edges weren't searched for again with spin–orbit coupling, so its gap with that may be too wide.", "Without a U, the gap in r²SCAN of a compound with moments on an open d shell can be several times too narrow."]}, "run_times": {"this_property": ["Our DFT code, HSE06 single point (32 atoms, 16 k-points, spin-polarised): 12 min on 16 vCPUs (Intel Xeon).", "Our DFT code, HSE06 DFPT permittivity and Born charges with their ground state (32 atoms, 16 k-points, spin-polarised): 35 min on 32 vCPUs (Intel Xeon).", "Our DFT code, PBEsol+U single point, 2 runs (32 atoms, 18 k-points, spin-polarised): 1.7 to 2.0 min each on 4 vCPUs (Intel Xeon).", "Our DFT code, PBEsol+U single point (32 atoms, 100 k-points, spin-polarised): 74 s on 16 vCPUs (Intel Xeon).", "Our DFT code, PBEsol+U search for the lowest filling of the orbitals (32 atoms, 9 k-points, spin-polarised, light settings): 49 s on 4 vCPUs (Intel Xeon).", "Our DFT code, PBEsol+U single point with band energies, 4 runs (32 atoms, 100 k-points, spin-polarised): from 69 s (bands at 6 k-points) to 2.1 min (bands at 41 k-points) on 16 vCPUs (Intel Xeon), summing to 5.9 min.", "Our DFT code, HSE06 DFPT permittivity and Born charges with their ground state, out of memory (32 atoms, 147 k-points, spin-polarised): 4.3 h on 32 vCPUs (Intel Xeon).", "Together these used 162 vCPU-hours."]}}